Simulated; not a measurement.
{"formula": "Ac2IrTe", "space_group": "R-3m", "property": "Bader charges", "method": {"name": "r²SCAN+rVV10, with Bader's analysis of the density", "program": "our DFT code", "known_error": "In our tests on over 100 crystals, our DFT code's and VASP's mean charges of an element differed by 0.01 e in the median, and by about 0.3 e at most, in perchlorates, where our DFT code's match a calculation with all the electrons."}, "notes": ["A Bader charge is not an oxidation state: in a salt it's usually smaller, and in an alloy it also counts how the atoms share the space.", "Our own script averages the atoms' charges, and gives any maximum of the density on a bond between two like atoms of a non-metal or metalloid to those atoms.", "Electrons between the atoms, as in an electride, count as an atom's unless the density has a maximum there.", "The values leave out spin–orbit coupling."], "structure": {"cell": {"a": 4.41, "c": 23.555}, "sites": [["Ac", "6c", 0, 0, 0.2639], ["Ir", "3a", 0, 0, 0], ["Te", "3b", 0, 0, 0.5]], "relaxed_in": "r²SCAN+rVV10", "starting_structure": "a calculated one from the Alexandria database"}, "values": {"mean_charges_e": {"Ac": 1.67, "Ir": -2.0, "Te": -1.33}, "mean_basin_volumes_Å3": {"Ac": 26.5, "Ir": 35.2, "Te": 44.0}}, "ground_state": {"method": "r²SCAN+rVV10", "program": "our DFT code", "energy_above_hull_meV_per_atom": 0, "magnetic_order": "none"}, "run_times": {"this_property": ["Our DFT code, r²SCAN+rVV10 single point with Bader charges (4 atoms, 1,728 k-points): 18 s on 4 vCPUs (AMD EPYC)."]}}